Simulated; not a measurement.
{"formula": "RbPuBrCl3", "space_group": "C2/m", "property": "electric field gradients and quadrupole couplings", "method": {"name": "r²SCAN+U (U = 1 eV on Pu)", "program": "dft", "known_error": "In our tests on 74 crystals, none a known magnet or with a U, 83 quadrupole couplings lay typically 10% from the measured ones, but small ones can be far off, and in four salts with nearly degenerate d orbitals Fe's Mössbauer splittings were mostly 1.6 to 3 times too large."}, "notes": ["The gradients are for atoms at rest. Vzz is the tensor's principal value of largest size. A coupling is the size of eQVzz/h, for the isotope's tabulated quadrupole moment Q (Stone, IAEA, INDC(NDS)-0833, 2021). A site's number counts its element's sites in the structure's order.", "Spin–orbit coupling is left out, which can move the gradients at and beside Pu. In our tests it moved some heavy elements' by next to nothing, and Bi's in Bi₂Se₃ by over half.", "The gradients are those of the magnetic state, whose order, uneven filling of the orbitals or slight distortion can give a site a gradient or an asymmetry that the structure's symmetry forbids. Where it makes a site's atoms differ, the largest is given. An NQR line leaves out the hyperfine field of that order, which would split it.", "The remaining notes are on the crystal's structure and ground state.", "With spin–orbit coupling a gap in r²SCAN+U is usually too narrow, so it needn't be nearer the real one than the gap without.", "r²SCAN+U can choose the wrong magnetic order, or give one to a crystal that really has none."], "caution": "Some of these results are doubtful; see the notes after them.", "values": {"sites": {"Rb": {"Vzz_1e21_V_per_m2": -1.89, "asymmetry": 0.77, "isotope": "87Rb", "quadrupole_coupling_size_MHz": 6.11, "highest_NQR_line_MHz": 3.34}, "Pu": {"Vzz_1e21_V_per_m2": null}, "Br": {"Vzz_1e21_V_per_m2": -11.8, "asymmetry": 0.66, "isotope": "79Br", "quadrupole_coupling_size_MHz": 88.2, "highest_NQR_line_MHz": 47.2}, "Cl1": {"Vzz_1e21_V_per_m2": 3.43, "asymmetry": 0.91, "Vzz_axis": "towards a neighbouring Pu", "isotope": "35Cl", "quadrupole_coupling_size_MHz": 6.77, "highest_NQR_line_MHz": 3.83}, "Cl2": {"Vzz_1e21_V_per_m2": 3.62, "asymmetry": 0.98, "isotope": "35Cl", "quadrupole_coupling_size_MHz": 7.16, "highest_NQR_line_MHz": 4.12}}}, "structure": {"cell": {"a": 13.902, "b": 7.355, "c": 9.746, "beta": 129.67}, "sites": [["Rb", "4i", 0.1042, 0, 0.4004], ["Pu", "4i", 0.3709, 0, 0.0682], ["Br", "4g", 0, 0.2425, 0], ["Cl", "4i", 0.4004, 0, 0.608], ["Cl", "8j", 0.1713, 0.2262, 0.7802]], "relaxed_in": "r²SCAN+U (U = 1 eV on Pu)", "starting_structure": "a calculated one from the Alexandria database"}, "ground_state": {"method": "r²SCAN+U", "program": "dft", "energy_above_hull_meV_per_atom": 34, "magnetic_order": "ferromagnetic", "kind_of_order_is_decided_in_this_method": false}, "notes_on_the_results": {"notes": ["In 10²¹ V/m², Vzz comes out as +9.63 (asymmetry 0.09) at Pu. That isn't given as a value, since the f shell may be partly filled, and this calculation can't be relied on for which of its orbitals are filled.", "By Löwdin's projections, Cl1's p orbital along the axis of Vzz holds 1.81 electrons, and the two across it 1.87 each on average; Cl2's p orbital along the axis of Vzz holds 1.77 electrons, and the two across it 1.84 each on average. These counts move charge from anions to cations, so they compare only between sites with like neighbours, and to about 0.03 electron. In our tests an imbalance of under 0.2 electron followed the gradient poorly.", "Where the asymmetry is near 1, Vzz's sign and axis say little.", "The remaining notes are on the crystal's structure and ground state.", "The ground state's moments on plutonium are the spins alone, without the orbital moments that spin–orbit coupling brings. The real moments on plutonium, and their order, may be quite different, or they may vanish.", "The magnetic order is undecided, since the lowest states are too close to rank with confidence.", "The electrons with a U may settle in several states, and this is the lowest that a search found in this cell."]}, "run_times": {"this_property": ["r²SCAN+U single point with electric field gradients (12 atoms, 128 k-points, spin-polarised): 55 s on 16 vCPUs (Intel Xeon).", "r²SCAN+U single point (12 atoms, 128 k-points, spin-polarised): 67 s on 16 vCPUs (Intel Xeon).", "Together these used 33 vCPU-minutes."]}}